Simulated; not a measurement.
{"formula": "ZnNi2AsO6", "space_group": "P1", "property": "band gap", "method": {"name": "HSE06, without phonons or spin–orbit coupling", "program": "dft", "known_error": "In our tests on 44 magnetic insulators of 3d metals, HSE06 missed the measured gap, mostly an edge of absorption, by 0.7 eV on average, and was usually too wide."}, "notes": ["Whether the gap is direct is judged in the zone of the magnetic cell, which is twice as large as the crystal's primitive cell and folds its bands.", "The remaining notes are on the crystal's structure and ground state.", "r²SCAN+U can choose the wrong magnetic order, or give one to a crystal that really has none."], "values": {"band_gap_eV": 2.15, "gap_type": "indirect", "least_direct_gap_eV": 2.19, "sizes_of_the_largest_moments_within_atomic_spheres_μB": {"Ni": 1.68}}, "structure": {"cell": {"a": 4.888, "b": 4.946, "c": 5.302, "alpha": 116.77, "beta": 90.06, "gamma": 118.56}, "sites": [["Zn", "1a", 0, 0, 0], ["Ni", "1a", 0.213, 0.4283, 0.6292], ["Ni", "1a", 0.7256, 0.4585, 0.1721], ["As", "1a", 0.5263, 0.0507, 0.5714], ["O", "1a", 0.1585, 0.6006, 0.3846], ["O", "1a", 0.3258, 0.2523, 0.8356], ["O", "1a", 0.422, 0.2279, 0.3734], ["O", "1a", 0.6029, 0.9461, 0.845], ["O", "1a", 0.7815, 0.9437, 0.3626], ["O", "1a", 0.9125, 0.5119, 0.8295]], "relaxed_in": "r²SCAN+U (U = 2.4 eV on Ni)", "starting_structure": "a calculated one from the Alexandria database"}, "ground_state": {"method": "r²SCAN+U", "program": "dft", "energy_above_hull_meV_per_atom": 43, "band_gap_eV": 0.76, "magnetic_order": "antiferromagnetic"}, "run_times": {"this_property": ["HSE06 single point with band energies (20 atoms, 40 k-points, bands at 8 k-points, spin-polarised): 1.7 min on 16 vCPUs (AMD EPYC)."]}}